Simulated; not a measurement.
{"material": "Ag(001) on BaF₂(110) (fluorite structure)", "family": "metal films on oxides and halides", "design": {"metal": "Ag(001)", "substrate": "BaF2(110)"}, "interface": "Ag(001) on BaF₂(110) (fluorite structure)", "metal_structure": "fcc", "model": "A clean film on a clean face, at 0 K. It is strained to a common cell with at least six of its atoms to a layer, and never to a smaller one or a multiple of that, even where the two lattices match, so it usually meets the face at many different sites. The work of adhesion is the work to part them, or twice the metal's surface energy if that is less. The contact angle follows from it by the Young–Dupré equation.", "method": "r²SCAN+rVV10 with PAW at 450 eV, in the DFT code. The learned potential PET-MAD searched for the face's reconstruction and the film's placing, and DFT relaxed the lowest that it found, with the ceramic's lower half held and the film's outer layers rigid. There is no dipole correction. Each material's crystal and surface energy, and an insulator's band edges, were calculated once beforehand, and aren't among this design's timed runs.", "check_against_measurements": {"summary": "The work of adhesion was compared with published wetting, mostly read at second hand (Harding 1970, Ogino 1973, Li 1992, Gladkikh 2015, and others). Nearly all is of liquid drops, whose works were divided by 0.78, the median ratio of the liquids' measured tensions to the calculated surface energies. On 46 pairs, changes were 0.73 J/m² off, against 0.84 for predicting none, but changes of substrate alone were no better than predicting none, and Fe, Co and Ni on silica came out about 1 J/m² too low. So the least change is supported only for a change of metal. A single contact angle, fitted to all pairs, does better, at 0.60. Pairs that reacted in the laboratory were left out, though some are allowed here, such as Ti on MgO. The angle was not scored, and the height and the barrier are unchecked. Three pairs that were found later, on Y₂O₃ and BaTiO₃, were missed by 0.4 to 0.6 J/m², and leave those figures nearly as they are. Only 16 of the listed crystals were compared, so the rest are unchecked, as are films of Sb, Bi and compounds.", "properties": {"work of adhesion": {"bar": "missed, with an error in a change of 0.73 J/m² where at most 0.45 was allowed, and 73% of signs right where 80% were needed", "least_change_taken_as_resolved": "0.8 J/m²"}}, "failed": {"a work of adhesion's change between two substrates": "an error in a change of 0.68 J/m², against a bar of 0.45 and 0.60 for predicting no change"}}, "work_of_adhesion_J_per_m2": 0.35, "work_to_part_J_per_m2": 0.35, "work_to_part_before_sides_relax_J_per_m2": 0.38, "work_to_part_by_PET_MAD_J_per_m2": 0.18, "given_back_as_sides_relax_J_per_m2": {"film": 0.02, "ceramic": 0.01}, "contact_angle_degrees": 137, "metal_surface_energy_J_per_m2": 1.29, "ceramic_surface_energy_mean_of_both_faces_J_per_m2": 0.6, "first_layer_above_highest_ceramic_atom_angstrom": 2.86, "first_layer_to_nearest_ceramic_atom": {"Ag–F": {"least_angstrom": 2.77, "mean_angstrom": 3.35, "film_atoms": 10, "film_atoms_near_the_least": 2, "near_means_within_angstrom": 0.35}, "Ag–Ba": {"least_angstrom": 3.28, "mean_angstrom": 3.8, "film_atoms": 10, "film_atoms_near_the_least": 3, "near_means_within_angstrom": 0.35}}, "in_the_top_angstrom_of_a_cell_of_the_bare_face": "2 F and 1 Ba", "area_angstrom2": 80.5, "film_principal_strains": [0.0142, -0.0438], "angle_as_laid_between_film_shortest_in_plane_bond_and_face_shortest_repeat_degrees": 25.2, "k_mesh": [4, 2, 1], "electron_barrier_with_HSE06_edges_eV": 4.04, "ceramic_HSE06_gap_on_its_mesh_eV": 8.87, "barrier_range_over_the_middle_atoms_eV": 0.5, "barrier_definition": "The bulk's HSE06 conduction edge, lined up on the electrostatic potential at the slab's middle atoms, less the slab's r²SCAN+rVV10 Fermi level. The range is the span of those atoms' line-ups. That span is between single sites of a thin, relaxed slab, and isn't the mean's error. In 173 test designs the innermost atoms alone moved the mean by at most about 0.25 eV.", "bulk_HSE06_and_r2SCAN_edges_seconds_on_16_CPUs": 5, "structure_relaxed_by_PET_MAD": {"cell_angstrom": [[0.0, 6.162, 0.0], [-13.071, 0.0, 0.0], [0.0, 0.0, 26.712]], "elements": ["F", "F", "F", "Ba", "Ba", "Ba", "F", "F", "F", "F", "F", "F", "Ba", "Ba", "Ba", "F", "F", "F", "F", "F", "F", "Ba", "Ba", "Ba", "F", "F", "F", "F", "F", "F", "Ba", "Ba", "Ba", "F", "F", "F", "Ag", "Ag", "Ag", "Ag", "Ag", "Ag", "Ag", "Ag", "Ag", "Ag", "Ag", "Ag", "Ag", "Ag", "Ag", "Ag", "Ag", "Ag", "Ag", "Ag", "Ag", "Ag", "Ag", "Ag", "Ag", "Ag", "Ag", "Ag", "Ag", "Ag", "Ag", "Ag", "Ag", "Ag", "Ag", "Ag", "Ag", "Ag", "Ag", "Ag"], "positions_angstrom": [[-6.535, 1.425, 5.513], [-2.178, 1.425, 5.513], [-10.891, 1.425, 5.513], [-8.714, 0.0, 5.547], [-4.357, 0.0, 5.547], [-0.001, 0.0, 5.547], [-6.533, 4.732, 5.5], [-2.176, 4.732, 5.5], [-10.89, 4.732, 5.5], [-8.714, 4.621, 7.596], [-4.357, 4.621, 7.596], [0.0, 4.621, 7.596], [-6.535, 3.081, 7.596], [-2.178, 3.081, 7.596], [-10.892, 3.081, 7.596], [-8.714, 1.54, 7.596], [-4.357, 1.54, 7.596], [0.0, 1.54, 7.596], [-6.541, 1.543, 9.828], [-2.196, 1.517, 9.807], [-10.884, 1.527, 9.798], [-8.716, 0.008, 9.867], [-4.362, -0.005, 9.883], [-0.006, -0.014, 9.864], [-6.518, 4.631, 9.82], [-2.193, 4.609, 9.829], [-10.9, 4.636, 9.793], [-8.727, 4.536, 11.921], [-4.326, 4.55, 12.104], [-0.024, 4.51, 12.026], [-6.552, 3.096, 11.87], [-2.177, 3.043, 11.863], [-10.904, 3.084, 11.827], [-8.725, 1.627, 12.095], [-4.402, 1.594, 12.041], [-13.052, 1.608, 11.944], [-11.746, 7.184, 14.941], [-10.328, 4.773, 14.991], [-9.088, 8.403, 14.892], [-14.368, 5.965, 14.911], [-12.967, 9.716, 14.927], [-18.146, 7.265, 14.834], [-17.003, 4.71, 14.809], [-15.57, 8.47, 15.09], [-20.773, 5.983, 14.89], [-19.575, 9.647, 15.113], [-11.036, 9.054, 17.015], [-9.723, 6.61, 17.034], [-8.433, 4.133, 17.056], [-13.637, 7.824, 17.048], [-12.34, 5.363, 17.042], [-17.564, 9.066, 17.056], [-16.286, 6.566, 17.019], [-14.944, 4.163, 17.054], [-20.201, 7.79, 17.056], [-18.85, 5.395, 17.018], [-11.687, 7.212, 19.174], [-10.38, 4.747, 19.174], [-9.073, 8.444, 19.174], [-14.301, 5.98, 19.174], [-12.994, 9.676, 19.174], [-18.222, 7.212, 19.174], [-16.915, 4.747, 19.174], [-15.608, 8.444, 19.174], [-20.836, 5.98, 19.174], [-19.529, 9.676, 19.174], [-11.034, 9.06, 21.212], [-9.726, 6.596, 21.212], [-8.419, 4.131, 21.212], [-13.648, 7.828, 21.212], [-12.341, 5.364, 21.212], [-17.569, 9.06, 21.212], [-16.262, 6.596, 21.212], [-14.955, 4.131, 21.212], [-20.183, 7.828, 21.212], [-18.876, 5.364, 21.212]]}, "structure_relaxed_by_DFT": {"cell_angstrom": [[0.0, 6.162, 0.0], [-13.071, 0.0, 0.0], [0.0, 0.0, 26.712]], "elements": ["F", "F", "F", "Ba", "Ba", "Ba", "F", "F", "F", "F", "F", "F", "Ba", "Ba", "Ba", "F", "F", "F", "F", "F", "F", "Ba", "Ba", "Ba", "F", "F", "F", "F", "F", "F", "Ba", "Ba", "Ba", "F", "F", "F", "Ag", "Ag", "Ag", "Ag", "Ag", "Ag", "Ag", "Ag", "Ag", "Ag", "Ag", "Ag", "Ag", "Ag", "Ag", "Ag", "Ag", "Ag", "Ag", "Ag", "Ag", "Ag", "Ag", "Ag", "Ag", "Ag", "Ag", "Ag", "Ag", "Ag", "Ag", "Ag", "Ag", "Ag", "Ag", "Ag", "Ag", "Ag", "Ag", "Ag"], "positions_angstrom": [[-6.535, 1.425, 5.513], [-2.178, 1.425, 5.513], [-10.891, 1.425, 5.513], [-8.714, 0.0, 5.547], [-4.357, 0.0, 5.547], [-0.001, 0.0, 5.547], [-6.533, 4.732, 5.5], [-2.176, 4.732, 5.5], [-10.89, 4.732, 5.5], [-8.714, 4.621, 7.596], [-4.357, 4.621, 7.596], [0.0, 4.621, 7.596], [-6.535, 3.081, 7.596], [-2.178, 3.081, 7.596], [-10.892, 3.081, 7.596], [-8.714, 1.54, 7.596], [-4.357, 1.54, 7.596], [0.0, 1.54, 7.596], [-6.531, 1.543, 9.798], [-2.18, 1.527, 9.79], [-10.885, 1.537, 9.792], [-8.71, 0.011, 9.874], [-4.353, 0.001, 9.89], [0.004, -0.008, 9.868], [-6.511, 4.631, 9.804], [-2.192, 4.618, 9.804], [-10.89, 4.63, 9.789], [-8.709, 4.546, 11.92], [-4.313, 4.571, 12.097], [-0.008, 4.527, 11.944], [-6.534, 3.09, 11.852], [-2.161, 3.062, 11.846], [-10.887, 3.086, 11.842], [-8.703, 1.629, 11.971], [-4.372, 1.63, 11.939], [-13.048, 1.615, 11.932], [-11.698, 7.208, 14.945], [-10.374, 4.749, 14.996], [-9.056, 8.437, 14.942], [-14.309, 5.984, 14.92], [-13.006, 9.678, 14.96], [-18.236, 7.218, 14.92], [-16.939, 4.743, 14.829], [-15.628, 8.428, 15.073], [-20.841, 5.961, 14.908], [-19.529, 9.684, 15.104], [-11.041, 9.05, 17.018], [-9.726, 6.6, 17.017], [-8.43, 4.134, 17.038], [-13.65, 7.817, 17.028], [-12.34, 5.366, 17.02], [-17.559, 9.068, 17.04], [-16.282, 6.557, 17.013], [-14.949, 4.147, 17.009], [-20.193, 7.801, 17.022], [-18.861, 5.387, 17.022], [-11.686, 7.211, 19.108], [-10.379, 4.746, 19.108], [-9.072, 8.443, 19.108], [-14.301, 5.978, 19.108], [-12.994, 9.675, 19.108], [-18.222, 7.211, 19.108], [-16.915, 4.746, 19.108], [-15.608, 8.443, 19.108], [-20.836, 5.978, 19.108], [-19.529, 9.675, 19.108], [-11.033, 9.059, 21.145], [-9.726, 6.594, 21.145], [-8.419, 4.13, 21.145], [-13.647, 7.827, 21.145], [-12.34, 5.362, 21.145], [-17.568, 9.059, 21.145], [-16.261, 6.594, 21.145], [-14.954, 4.13, 21.145], [-20.182, 7.827, 21.145], [-18.875, 5.362, 21.145]]}, "run_times": ["search of a film's placings with PET-MAD (76 atoms): 70 s on 16 vCPUs (AMD EPYC).", "r²SCAN+rVV10 relaxation of a slab, 5 runs (36 to 76 atoms): 39 to 342 s each on 16 vCPUs (AMD EPYC, Intel Xeon).", "r²SCAN+rVV10 levels of a slab (76 atoms): 51 s on 16 vCPUs (Intel Xeon)."]}